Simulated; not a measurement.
{"material": "GaN with B on 20.8% of the cation sites, stress-free", "series": ["GaN with n B on cation sites, in a cell of 48 formula units, stress-free: the number n changes"], "method": "Plane-wave PAW DFT in our DFT code, with static nuclei, in a neutral periodic cell of 48 formula units, Ga38B10N48. Structures were searched with the learned potential PET-MAD, which also proposed the steps, and relaxed on r²SCAN+rVV10's forces at the k-point (¼, ¼, ¼). Values in r²SCAN, PBEsol and LDA are each relaxed again in that functional, on its own lattice, and HSE06's are single points on the r²SCAN+rVV10 structures. Energies, gaps and charges are taken on four k-points that include Γ, after a search for lower electronic states, which also tries spin in the main method, and in the others if the gap is narrow. A gap is between the last filled and the first empty level there, a defect's included. The smooth cutoff is centred at 570 eV, or 510 eV in HSE06. The cell's size and c/a are free, and it keeps its hexagonal shape. The cations are in one fixed quasi-random arrangement. Coordinations are Hoppe's effective ones, with their weighted bond lengths. The dopants' and vacancies' sites aren't searched again in the reversed state, so it can differ in energy. Uniform reversal is a climbing elastic band on which the columns of atoms along c are held in step. The atoms are otherwise free. A barrier is its top over the starting state. That top wasn't tested for a second unstable direction, so a lower way may lie beside it. The polarisation is half the charge that a reversal moves along c, by Berry phases. Those phases, and the images' and the reversed state's energies, are at (¼, ¼, ¼). The steepest slope is the field along c at which the band's own path would run downhill throughout. Nothing is relaxed in a field, so it only estimates the intrinsic coercive field. Real films switch by nuclei and moving walls, at lower fields. The free path holds no atoms, and its barrier depends on the cell's size. It was searched with PET-MAD, on which its way between the saddles rests. The other methods have only the saddle that is highest in the main one.", "known_errors": ["The checks against measurements give mean differences, for r²SCAN+rVV10 unless another method is named. Our marks were set beforehand. A value's is in brackets, and changes between compositions or stresses have to be within 50% of their size, with 80% going the right way.", "The polarisation, against the remanent one of AlScN, AlBN, AlYN, AlGdN, GaScN and ZnMgO films: 7% off on 15 values (mark 10%); the changes are 37% off; 6 of 6 go the right way. This met our marks.", "The steepest slope of a uniform reversal's energy against its polarisation, in stress-free cells, against alloy films' coercive fields: 4.0 times as large on 9 values (mark 50%). This missed our marks. In clamped AlScN it's 6 times. Films switch by nuclei and moving walls.", "That slope's relative changes, against those of coercive fields: the changes are 39% off; 12 of 14 go the right way. This met our marks.", "Barriers have no measured values. Other dopants weren't checked, nor the effects of vacancies.", "VASP's r²SCAN+rVV10 differs by 1% on 6 barriers (of 228 meV per formula unit on average).", "In undoped crystals, on 24 barriers (of 409 meV per formula unit on average), the differences from the RPA are 3% for r²SCAN+rVV10, 4% for r²SCAN, 8% for PBEsol, 4% for LDA and 2% for HSE06.", "The free path is searched twice, the second time harder, and the lower sound one is kept. ", "Our DFT code warns that the Berry phases' mesh is coarse, but 2×2×4 k-points changed 7 polarisations by 0.2% at most.", "Another quasi-random arrangement of the dopants changed 12 uniform barriers by 4% on average, and 19 meV per formula unit at most."], "starting_state": {"r²SCAN+rVV10": {"a_A": 3.041, "c_A": 5.027, "c_over_a": 1.653, "mean_u": 0.3805, "least_and_most_buckling_of_a_column_A": [0.21, 0.9], "volume_per_cation_site_A3": 20.13, "by_element": {"Ga": {"coordination": 4.0, "bond_A": 1.933, "bader_charge_e": 1.66}, "B": {"coordination": 3.7, "bond_A": 1.606, "bader_charge_e": 2.23}, "N": {"coordination": 3.2, "bond_A": 1.793, "bader_charge_e": -1.78}}}, "gap_eV": {"r²SCAN+rVV10": 2.59, "HSE06": 3.49}}, "uniform_reversal": {"by the layered hexagonal structure": {"motion": "Each buckled layer flattens, and buckles the other way.", "barrier_meV_per_formula_unit": {"r²SCAN+rVV10": 411.3, "r²SCAN": 391.5, "PBEsol": 406.8, "LDA": 432.1, "HSE06": 396.9}, "polarisation_uC_per_cm2": {"r²SCAN+rVV10": 143.4, "r²SCAN": 142.1, "PBEsol": 143.6, "LDA": 147.6}, "steepest_slope_as_a_field_there_and_back_MV_per_cm": {"r²SCAN+rVV10": [39.0, 37.0], "r²SCAN": [39.1, 37.4], "PBEsol": [38.6, 37.2], "LDA": [40.3, 39.5]}, "reversed_state's_energy_meV_per_formula_unit": {"r²SCAN+rVV10": 7.4, "r²SCAN": 8.7, "PBEsol": 4.8, "LDA": 3.1}, "r²SCAN+rVV10": {"anions'_mean_travel_against_the_cations_A": 1.219, "effective_charge_of_an_anion_over_that_travel_e": -2.95, "images": {"charge_switched_uC_per_cm2": [0.0, 3.4, 15.2, 36.4, 65.2, 99.6, 137.8, 178.1, 213.4, 243.5, 266.4, 281.4, 286.8], "energy_meV_per_formula_unit": [0.0, 9.3, 60.6, 163.0, 280.9, 377.8, 411.9, 384.3, 302.3, 193.0, 90.9, 24.0, 7.4], "largest_force_left_eV_per_A": 0.07}}, "top": {"r²SCAN+rVV10": {"a_A": 3.075, "c_A": 5.337, "c_over_a": 1.736, "mean_u": 0.497, "least_and_most_buckling_of_a_column_A": [-0.16, 0.06], "volume_per_cation_site_A3": 21.86, "by_element": {"Ga": {"coordination": 3.2, "bond_A": 1.882, "bader_charge_e": 1.67}, "B": {"coordination": 2.9, "bond_A": 1.502, "bader_charge_e": 2.27}, "N": {"coordination": 2.4, "bond_A": 1.703, "bader_charge_e": -1.8}}}, "gap_eV": {"r²SCAN+rVV10": 2.08, "HSE06": 2.96}}}}, "lowest_free_path_found": {"search": "PET-MAD relaxed 10 paths, towards 1 reversed state. The one that was kept, by its r²SCAN+rVV10 top, began as the route by the layered hexagonal structure, taken by single columns. It has 24 high summits in PET-MAD, of which r²SCAN+rVV10 refined 1.", "barrier_meV_per_formula_unit": {"r²SCAN+rVV10": 116.2, "r²SCAN": 110.7, "PBEsol": 111.6, "LDA": 119.1, "HSE06": 108.4}, "r²SCAN+rVV10": {"barrier_eV_per_cell": 5.58, "barrier_over_the_lowest_uniform_one": 0.28, "columns_at_the_top": {"under a fifth of the way": 6, "on their way": 2, "over four fifths of the way": 16}}, "top": {"r²SCAN+rVV10": {"a_A": 3.053, "c_A": 5.097, "c_over_a": 1.669, "mean_u": 0.5572, "least_and_most_buckling_of_a_column_A": [-0.93, 0.73], "volume_per_cation_site_A3": 20.58, "by_element": {"Ga": {"coordination": 3.9, "bond_A": 1.929, "bader_charge_e": 1.66}, "B": {"coordination": 3.7, "bond_A": 1.605, "bader_charge_e": 2.23}, "N": {"coordination": 3.1, "bond_A": 1.789, "bader_charge_e": -1.78}}}, "gap_eV": {"r²SCAN+rVV10": 2.71, "HSE06": 3.63}}}, "changes": {"from": "GaN, stress-free", "the barrier to uniform reversal by the layered hexagonal structure, in meV per formula unit": {"r²SCAN+rVV10": -78.9, "r²SCAN": -103.9, "PBEsol": -61.3, "LDA": -54.9, "HSE06": -92.8, "methods_agree_on_the_sign": "yes"}, "the barrier on the lowest free path found, in meV per formula unit": {"r²SCAN+rVV10": -10.0, "r²SCAN": -9.3, "PBEsol": -6.9, "LDA": -7.5, "HSE06": -8.0, "methods_agree_on_the_sign": "yes"}, "the polarisation that reverses by the layered hexagonal structure, in μC/cm²": {"r²SCAN+rVV10": 9.2, "r²SCAN": 8.6, "PBEsol": 9.9, "LDA": 11.0, "methods_agree_on_the_sign": "yes"}}, "r²SCAN+rVV10_structure_at_the_top_by_the_layered_hexagonal_structure": {"cell_A": [[9.226, 0.0, 0.0], [0.0, 10.653, 0.0], [0.0, 0.0, 10.675]], "fractional_positions": {"Ga": "0.9888 0.9965 0.9780; 0.1824 0.2446 0.9903; 0.9847 0.1781 0.1854; 0.1663 0.4264 0.1978; 0.0206 0.9998 0.4727; 0.1798 0.2485 0.4545; 0.0055 0.1622 0.7565; 0.1807 0.4279 0.7373; 0.9923 0.5076 0.9716; 0.1857 0.7494 0.0086; 0.9857 0.6615 0.2152; 0.1776 0.9151 0.1880; 0.0128 0.5001 0.4643; 0.1831 0.7483 0.4336; 0.0176 0.6741 0.7209; 0.1869 0.9057 0.7636; 0.3391 0.1583 0.2313; 0.5051 0.4249 0.2061; 0.4845 0.2599 0.4641; 0.3377 0.1773 0.7183; 0.3485 0.4918 0.9569; 0.4983 0.7679 0.9515; 0.5022 0.8942 0.2531; 0.4827 0.7377 0.4935; 0.4880 0.9134 0.6904; 0.8091 0.2447 0.9519; 0.6690 0.1796 0.2613; 0.6621 0.0002 0.4716; 0.8430 0.2560 0.4925; 0.6490 0.1780 0.6876; 0.8287 0.4172 0.7273; 0.6505 0.4875 0.9558; 0.8143 0.7611 0.9715; 0.8208 0.9096 0.2260; 0.6543 0.5011 0.4828; 0.8355 0.7478 0.4758; 0.6598 0.6603 0.7280; 0.8279 0.9222 0.7199", "B": "0.3570 0.0096 0.9797; 0.4989 0.2252 0.9842; 0.3319 0.9936 0.4667; 0.4943 0.4286 0.7123; 0.3536 0.6561 0.2117; 0.3334 0.5003 0.4572; 0.3432 0.6615 0.7309; 0.6414 0.0103 0.9728; 0.8270 0.4267 0.2126; 0.6625 0.6530 0.2185", "N": "0.9926 0.9910 0.1789; 0.1708 0.2490 0.1971; 0.0058 0.1692 0.4555; 0.1962 0.4234 0.4515; 0.0057 0.9877 0.7662; 0.1675 0.2575 0.7418; 0.9929 0.1727 0.9808; 0.1669 0.4205 0.9791; 0.9709 0.4855 0.2090; 0.2041 0.7340 0.2113; 0.0028 0.6700 0.4230; 0.1971 0.9210 0.4687; 0.0050 0.5050 0.7214; 0.2044 0.7320 0.7253; 0.9948 0.6846 0.0077; 0.2079 0.9328 0.9781; 0.3474 0.9911 0.2124; 0.4940 0.2601 0.2553; 0.3344 0.1342 0.4636; 0.4713 0.4350 0.4542; 0.3357 0.0099 0.7270; 0.4874 0.2896 0.6822; 0.3610 0.1518 0.9800; 0.4993 0.3698 0.9951; 0.3370 0.5234 0.2013; 0.5080 0.7136 0.2256; 0.3262 0.6350 0.4702; 0.4705 0.9173 0.4684; 0.3613 0.5127 0.7414; 0.4752 0.7389 0.7144; 0.3458 0.6636 0.9647; 0.4997 0.9437 0.9702; 0.6625 0.0035 0.2650; 0.8210 0.2865 0.2104; 0.6663 0.1790 0.4709; 0.8358 0.4268 0.5050; 0.6589 0.0020 0.6727; 0.8296 0.2399 0.7286; 0.6350 0.1515 0.9718; 0.8286 0.4173 0.9284; 0.6882 0.5112 0.2130; 0.7916 0.7353 0.2131; 0.6650 0.6713 0.5101; 0.8459 0.9189 0.4702; 0.6363 0.4842 0.7206; 0.8390 0.7495 0.7289; 0.6568 0.6617 0.9297; 0.7819 0.9386 0.9701"}}, "run_times": ["one route's r²SCAN+rVV10 relaxations and elastic bands in our DFT code, with starts and steps from PET-MAD (96 atoms): 1,199 s on 4 vCPUs (AMD EPYC).", "a search for paths with PET-MAD, and its r²SCAN+rVV10 saddles in our DFT code (96 atoms): 2,923 s on 8 vCPUs (AMD EPYC).", "a search for paths with PET-MAD, and its r²SCAN+rVV10 saddles in our DFT code (96 atoms): 3,531 s on 16 vCPUs (AMD EPYC).", "r²SCAN+rVV10 single points in our DFT code, with a search for lower electronic states and Bader charges (96 atoms): 208 s on 16 vCPUs (AMD EPYC).", "the phases, bands and saddle relaxed again in r²SCAN, in our DFT code, with steps from PET-MAD (96 atoms): 803 s on 8 vCPUs (AMD EPYC).", "r²SCAN single points in our DFT code, with a search for lower electronic states (96 atoms): 61 s on 16 vCPUs (AMD EPYC).", "the phases, bands and saddle relaxed again in PBEsol, in our DFT code, with steps from PET-MAD (96 atoms): 359 s on 8 vCPUs (AMD EPYC).", "PBEsol single points in our DFT code, with a search for lower electronic states (96 atoms): 29 s on 16 vCPUs (AMD EPYC).", "the phases, bands and saddle relaxed again in LDA, in our DFT code, with steps from PET-MAD (96 atoms): 543 s on 8 vCPUs (AMD EPYC).", "LDA single points in our DFT code, with a search for lower electronic states (96 atoms): 30 s on 16 vCPUs (AMD EPYC).", "HSE06 single points in our DFT code, with a search for lower electronic states (96 atoms): 31 s on one H200.", "r²SCAN+rVV10 single points in our DFT code, with a search for lower electronic states and Berry phases (96 atoms): 122 s on 8 vCPUs (AMD EPYC).", "r²SCAN single points in our DFT code, with a search for lower electronic states and Berry phases (96 atoms): 89 s on 16 vCPUs (AMD EPYC).", "PBEsol single points in our DFT code, with a search for lower electronic states and Berry phases (96 atoms): 62 s on 16 vCPUs (AMD EPYC).", "LDA single points in our DFT code, with a search for lower electronic states and Berry phases (96 atoms): 48 s on 16 vCPUs (AMD EPYC)."]}